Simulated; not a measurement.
{"formula": "LaPdPtIn", "space_group": "P-6m2", "property": "orbital make-up of the electronic states", "method": {"name": "r²SCAN, with Löwdin's projections of the states", "program": "our DFT code", "known_error": "In our tests on 61 crystals, our DFT code and VASP agreed within 0.05 eV on a centre and 1 point on a share nine times in ten, but another choice of orbitals often changes a share by 10 to 60% of itself, and typically moves a centre by 0.1 eV, or by 0.3 for an early metal's d and 0.7 for a metal's p."}, "notes": ["Our DFT code projects the states on free atoms' orbitals, made orthogonal by Löwdin's method, and our own script averages over energy, so counts and shares are approximate.", "A shell's centre is the mean energy of the middle 80% of its filled states, over all its element's atoms, and its marks are the means around their 10% and 90% points. Its count includes its share of the bonds, so a formally empty shell has one too.", "Energies are from the Fermi level, and states are counted down to −12 eV, or −17 for La 5d, In 5s and In 5p. A shell may have gaps between its marks, so its centre is a mean and needn't be a level. Weight in a distant band can pull a mark far out, and the centre too.", "Densities of states are of both spins, and are converged to about 5%, except beside narrow peaks and in dips. Those at the Fermi level are averaged over about 0.1 eV, so beside a steep edge they take in its tail.", "The rest of the states lies in shells that aren't named, such as most elements' outer s, or in no orbital, as between the atoms. Most metals' empty p shells aren't projected on, so their neighbours' counts and shares take in part of that weight.", "The d shell of La is wide enough to take in part of the neighbours' states, so its weight in the filled states and at the Fermi level can be too high.", "The f shell of La is empty in the free atom, so its count is mixed in from other states, and its weight in the filled states and at the Fermi level depends much on the projection.", "These states are calculated without spin–orbit coupling, which would split In 5p and Pt 5d."], "values": {"filled_shells": {"La 5d": {"electrons_per_atom": 2.1, "centre_eV": -2.69, "lower_mark_eV": -5.8, "upper_mark_eV": -0.4}, "La 4f": {"electrons_per_atom": 0.2, "centre_eV": -2.39, "lower_mark_eV": -4.2, "upper_mark_eV": -0.4}, "Pd 4d": {"electrons_per_atom": 9.3, "centre_eV": -3.09, "lower_mark_eV": -4.4, "upper_mark_eV": -2.0}, "Pt 5d": {"electrons_per_atom": 9.0, "centre_eV": -3.22, "lower_mark_eV": -4.4, "upper_mark_eV": -2.0}, "In 5s": {"electrons_per_atom": 1.2, "centre_eV": -6.12, "lower_mark_eV": -7.6, "upper_mark_eV": -1.6}, "In 5p": {"electrons_per_atom": 2.0, "centre_eV": -2.99, "lower_mark_eV": -5.1, "upper_mark_eV": -0.4}}, "states_at_the_fermi_level_per_eV_per_atom": 0.45, "mean_states_per_eV_per_atom_in_ranges_from_the_fermi_level": {"−1.5 to 0 eV": 0.43, "−0.3 to 0 eV": 0.41, "0 to 0.3 eV": 0.51, "0 to 1.5 eV": 0.6}, "shares_at_the_fermi_level_percent": {"In 5p": 33, "La 5d": 29, "Pt 5d": 9, "Pd 4d": 8, "La 4f": 4, "In 5s": 3, "the rest": 15}, "states_at_the_fermi_level_per_eV_per_atom_of_its_element": {"La 5d": 0.52, "La 4f": 0.071, "Pd 4d": 0.14, "Pt 5d": 0.16, "In 5s": 0.047, "In 5p": 0.59}}, "structure": {"cell": {"a": 4.644, "c": 9.462}, "sites": [["La", "1a", 0, 0, 0], ["La", "1d", "1/3", "2/3", 0.5], ["Pd", "2g", 0, 0, 0.3331], ["Pt", "2h", "1/3", "2/3", 0.1786], ["In", "2i", "2/3", "1/3", 0.2484]], "relaxed_in": "r²SCAN", "starting_structure": "a calculated one from the Open Quantum Materials Database"}, "ground_state": {"method": "r²SCAN", "program": "our DFT code", "energy_above_hull_meV_per_atom": 13, "magnetic_order": "none"}, "notes_on_the_results": {"notes": ["Within 1.5 eV of the Fermi level the density of states, per eV and atom and averaged over about 0.1 eV, is highest (0.81) at +1.10 eV. It stays above half of that from −0.13 to +1.38 eV. Within 1.5 eV of the Fermi level it is lowest (0.30) at the upper end of that range."]}, "run_times": {"this_property": ["Our DFT code, r²SCAN single point with density of states (8 atoms, 324 k-points, 1,792-point k-mesh for the density of states): 57 s on 4 vCPUs (AMD EPYC)."]}}